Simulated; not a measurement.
{"formula": "VO(SO4)", "space_group": "Pnma", "property": "effective masses", "method": {"name": "r²SCAN+U without spin–orbit coupling or phonons, as the bare bands' conductivity masses, averaged over each edge's carriers at 300 K", "program": "The DFT code and BoltzTraP2 26.3.1"}, "notes": ["A carrier's mass is the harmonic mean over directions.", "The distance to the next band is the least at one k-point, among the states within 0.1 eV of the edge.", "The moments are held in their order, which a real crystal may have lost at 300 K. Another order, even of nearly the same energy, can halve or double a heavy mass.", "These masses can depend strongly on the U, and with the same U two codes differed by a quarter in one of our tests. Real carriers in such a crystal may hop as small polarons, which are left out.", "Coordinates of k are in the reciprocal axes of the conventional cell.", "The remaining notes are on the crystal's structure and ground state.", "r²SCAN+U can choose the wrong magnetic order, or give one to a crystal that really has none.", "A U can give moments to a compound with one d electron that really has none, as it does the metal SrVO₃, and VO₂, whose ions really pair."], "caution": "Some of these results are doubtful; see the notes after them.", "structure": {"cell": {"a": 7.249, "b": 6.299, "c": 7.215}, "sites": [["V", "4c", 0.1624, 0.25, 0.2328], ["S", "4c", 0.3751, 0.25, 0.6283], ["O", "4c", 0.0474, 0.25, 0.9814], ["O", "4c", 0.2113, 0.25, 0.5072], ["O", "4c", 0.3781, 0.25, 0.1785], ["O", "8d", 0.1271, 0.564, 0.2517]], "relaxed_in": "r²SCAN+U (U = 1 eV on V)", "starting_structure": "a measured one from the Crystallography Open Database"}, "values": {"electron_mass_mₑ": 1.7, "electron_masses_by_direction_mₑ": {"along a": 0.95, "along b": 1.6, "along c": 34}, "electron_density_of_states_mass_mₑ": 2.5, "effective_density_of_conduction_states_at_300_K_per_cm3": 1e+20, "conduction_bottom_at": "zone-boundary point k = (0, 0.5, 0.5)", "distance_to_the_next_conduction_band_of_its_spin_eV": 0.09, "hole_mass_mₑ": 12, "hole_masses_by_direction_mₑ": {"along b": 6.3, "along a": 19, "along c": 31}, "hole_density_of_states_mass_mₑ": 11, "effective_density_of_valence_states_at_300_K_per_cm3": 9.5e+20, "valence_top_at": "zone-boundary point k = (0, 0, 0.5)", "distance_to_the_next_valence_band_of_its_spin_eV": 0.0}, "ground_state": {"method": "r²SCAN+U", "program": "dft", "energy_above_hull_meV_per_atom": 0, "magnetic_order": "antiferromagnetic"}, "notes_on_the_results": {"notes": ["The gap of these bands, 1.79 eV, is well under HSE06's, 3.38, but HSE06 can overstate the gaps of such compounds, so either may be the nearer."], "on_the_method": {"known_error": "We have no test on magnets or on bands as narrow as its holes', whose masses depend strongly on the functional and the U, and whose real carriers often hop as small polarons."}}, "run_times": {"this_property": ["r²SCAN+U single point with band energies, 6 runs (28 atoms, 120 k-points, spin-polarised): from 27 s (bands at 1 k-point) to 2.1 min (bands at 320 k-points) on 16 vCPUs (AMD EPYC), summing to 8.1 min.", "BoltzTraP2, band interpolation and Boltzmann transport (28 atoms, 8 bands, 438 irreducible k-points): 4 s on 4 vCPUs (AMD EPYC).", "Together these used 2.2 vCPU-hours."]}}